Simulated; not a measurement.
{"what": "Modifying a surface, as before an etch: added O, on 4H-SiC(000-1), with one H on each top C atom", "coverage": "24 O atoms in the cell, which is 24.4 per nm², or 2 for each (1×1) cell of the unreconstructed face", "series": "The coverage changes, through 1, 2, 6, 12 and 24 in the cell.", "method": "Plane-wave PAW DFT in our DFT code, with a smooth cutoff centred on 570 eV, a Γ-centred 3×3 mesh, a dipole correction, and Gaussian smearing of 0.02 eV, extrapolated to zero. Slabs and gases were relaxed in r²SCAN+rVV10. RPBE, rev-vdW-DF2 and HSE06 are single points on the r²SCAN+rVV10 structures and lattice, and of those only rev-vdW-DF2 has dispersion. The cell keeps the untreated lattice, so a modified layer can be strained. Energies have no zero-point, thermal or spin–orbit terms, and none is a barrier. Each slab's energy had a search for lower electronic states, spin-polarised ones included (a lighter one in HSE06). Each gas is the lowest of a few shapes, in each functional's own lowest spin, which needn't be the measured ground state.", "starting_surface": "C₄₈H₂₄Si₄₈, over 98.3 Å². The slab was cut from the bulk crystal, with 4 bilayers and an H-capped back. The lowest bilayer and its H are held. It ends on a hexagonally stacked bilayer, which is one of this polytype's two sorts of terrace.", "search": "Basin hopping with short anneals, on the learned potentials PET-MAD-XS and PET-MAD-S (1.6), which have no spin, tried 28,026 structures, with the added atoms on the surface, in its bonds and beneath it. From the lowest, 200 more were tried on another learned potential. The surface's own atoms could move, but none was added or lost. A structure didn't count if a molecule had come off, if two like added atoms had bonded, if one lay among the held atoms, or if it stood over 6 Å above the starting top. DFT calculated 19 of them and relaxed 12, with PET-MAD-S choosing the optimiser's steps. DFT ranked them without spin, apart from the few that had a search for lower states, and then tried 8 of the others again with spin. The lowest in this cell needn't be the real surface's form, nor one that it can reach.", "known_errors": "This kind's check against measurements passed for structures, and missed for energies and levels. In r²SCAN+rVV10, 25 bond lengths of adatoms on metals, Si and Ge were off by a mean 1.3% (0.03 Å), and the commonest site was right in all 30 layers, though for I on Ni(100) the lowest structure was a rebuilt one, and not the measured overlayer. It overbound H, O, Cl and I on metals by a mean 12% of the bond to the free atom (0.41 eV in 14 cases, against a mark of 8%), and by 28% in the four with a halogen. On those 14, rev-vdW-DF2 erred by 12% and RPBE by 5%. They take the lowest calculated coverage, which can be below the measured one. In r²SCAN+rVV10, eight changes of a work function, ionisation energy or electron affinity were off by a mean 38% (0.51 eV, against a mark of 25%), and 11 of 12 measured signs were right. The largest error was 87% (2.6 eV), for O on diamond, where the search found a rebuilt layer that the real surface needn't have. No binding energy was checked on a semiconductor. Against nine measured enthalpies of reactions among main-group gases, the bare electronic energies were off by a mean 2% (0.16 eV) in r²SCAN+rVV10, 8% in RPBE, 5% in rev-vdW-DF2 and 2% in HSE06. Against four of tungsten's fluorides, which also lack spin–orbit coupling, r²SCAN+rVV10 overbound by a mean 7% (0.9 eV). Removal energies haven't been checked against measurements, and aren't etch rates. They can jump by several eV between coverages, with how well the hole heals. Of about 1,600 whose remaining atoms another calculation also reached, a fifth were over 10% lower with the rest in its lowest known form. RPBE's removal energies can be far below the others'. In one test each on Si, TiN and HfO₂, relaxing the slabs in RPBE at its own volume raised them by 1, 5 and 19% (up to 0.65 eV), which closed under a fifth of that difference. A second search, twice as hard and from another seed, ended over 0.05 eV a cell above or below the first in 3 of 78 plain overlayers, and in 33 of 76 rebuilt layers. Those 33 differed by a median 3% of the mean reaction energy (0.04 eV), and four by over 10%. On the same structures and one k-point, VASP differed from our DFT code by a mean 0.7% in both 173 reaction energies (0.01 eV) and 100 removal energies (0.03 eV). Lower structures can still have been missed. A rebuilt layer's shift of levels depends on the structure that its search ended in, which all the methods share. In 76 such layers a second search moved it by a mean 22% (0.24 eV) in r²SCAN+rVV10, and by up to 2 eV, with a change of sign. It moved 78 plain overlayers' shifts by a mean 4%, and seven of those by 0.05 to 0.5 eV.", "lowest_structure_in_r²SCAN+rVV10": "Back bonds broken in the cell: 36. Added atoms that lie beneath a neighbour: 18. Atoms other than H, N, O, S and halogens that lie over 1.2 Å from the starting places that they best match: 12 C (up to 5.9 Å; 12 lifted by over 1.5 Å, and at most 5.4) and 12 Si (up to 4.2 Å; 12 lifted by over 1.5 Å, and at most 3.7). With so many moved, another matching of the atoms could give far fewer broken and new bonds. New bonds among the surface's own atoms: 6 C–C. Part or all of the modified layer has lifted off, as a free sheet or ribbon of Si₁₂C₁₂O₂₄ a cell, with no bond to the slab and 2.6 Å from its nearest atom, so all the values are for that, over the surface beneath.", "reaction_energies_eV (negative is downhill)": [{"reaction": "1/2 O₂(g) → O(surface)", "mean_from_the_starting_surface": {"r²SCAN+rVV10": -3.14, "RPBE": -2.84, "rev-vdW-DF2": -3.04, "HSE06": -3.02}, "methods_on_its_sign": "they agree", "mean_from_12_to_24_in_the_cell": {"r²SCAN+rVV10": -3.03, "RPBE": -3.06, "rev-vdW-DF2": -2.94, "HSE06": -3.0}}, {"reaction": "O(g) → O(surface)", "mean_from_the_starting_surface": {"r²SCAN+rVV10": -5.97, "RPBE": -5.73, "rev-vdW-DF2": -6.12, "HSE06": -5.73}, "methods_on_its_sign": "they agree"}, {"reaction": "H₂O(g) → O(surface) + H₂(g)", "mean_from_the_starting_surface": {"r²SCAN+rVV10": -0.66, "RPBE": -0.48, "rev-vdW-DF2": -0.61, "HSE06": -0.4}, "methods_on_its_sign": "they agree"}], "taking_off_an_atom": {"about": "The energy to take one atom of the surface into the gas, alone or with ligands from within 5 Å. PET-MAD-S ranked up to 12 unlike atoms that have enough within that reach, mostly with only their own and the nearest others, and DFT relaxed what the easiest of those left behind. That had no further search, so each value is an upper bound on its reaction's energy in this cell. A lone atom was taken from a modified site. Bonds and moves are net changes, since a like atom can drop into the hole. Only these products were tried.", "from_this_surface": [{"leaves_as": "Si(g)", "its_unpaired_electrons_in_r²SCAN+rVV10": 2, "energy_eV": {"r²SCAN+rVV10": 12.35, "RPBE": 10.91, "rev-vdW-DF2": 11.44, "HSE06": 11.9}, "methods_on_the_sign": "they agree", "bonds_cut": {"C–Si": 2, "Si–O": 2}, "net_bonds_gained_by_the_rest": {"C–O": 2}, "atoms_tried": 4, "largest_move_of_the_rest_Å": 1.77}, {"leaves_as": "SiO(g)", "its_unpaired_electrons_in_r²SCAN+rVV10": 0, "energy_eV": {"r²SCAN+rVV10": 8.56, "RPBE": 6.5, "rev-vdW-DF2": 7.45, "HSE06": 8.89}, "methods_on_the_sign": "they agree", "bonds_cut": {"Si–O": 4}, "net_bonds_gained_by_the_rest": {"Si–O": 1}, "its_ligands": "It had 1 of its 1 ligand already.", "atoms_tried": 4, "largest_move_of_the_rest_Å": 4.57, "doubts": ["Some of these results are doubtful; see the notes after them."], "notes_on_the_results": {"doubts": ["It has little or no gap in r²SCAN+rVV10, and the mesh was chosen for a slab with one.", "In HSE06 the program warned of: excitonic instability."]}}, {"leaves_as": "CO₂(g)", "its_unpaired_electrons_in_r²SCAN+rVV10": 0, "energy_eV": {"r²SCAN+rVV10": 5.25, "RPBE": 4.24, "rev-vdW-DF2": 4.7, "HSE06": 5.06}, "methods_on_the_sign": "they agree", "bonds_cut": {"C–C": 1, "Si–O": 2}, "net_bonds_gained_by_the_rest": {"C–Si": 1}, "its_ligands": "It had 1 of its 2 ligands, and took 1 from other atoms.", "atoms_tried": 6, "largest_move_of_the_rest_Å": 1.98}], "from_the_starting_surface": [{"leaves_as": "Si(g)", "its_unpaired_electrons_in_r²SCAN+rVV10": 2, "energy_eV": {"r²SCAN+rVV10": 12.43, "RPBE": 11.65, "rev-vdW-DF2": 12.36, "HSE06": 12.65}, "methods_on_the_sign": "they agree", "bonds_cut": {"C–Si": 4}, "atoms_tried": 1, "largest_move_of_the_rest_Å": 0.59, "with_the_rest_in_its_lowest_known_form": {"about": "Another calculation reached a lower structure of the remaining atoms, by taking SiH₄ off the surface with added H (4 in the cell). Getting there from this one may take several hops, which weren't calculated.", "energy_eV": {"r²SCAN+rVV10": 11.87, "RPBE": 10.19, "rev-vdW-DF2": 10.94, "HSE06": 11.71}}}]}, "the_modified_layer": {"about": "All in r²SCAN+rVV10, as means over each group. For the surface's own atoms, two numbers are the values before and after the modification. Bonds are judged by distance. A back bond joins two of the starting surface's atoms, other than H and terminal groups, and counts as broken once it's 25% longer or another atom has gone into it. ICOHP (more negative for a stronger covalent bond, and not a bond energy) and the bond order ICOBI come from our DFT code's own, still provisional projection, and compare only between bonds of the same elements. Bader's charges are left out where their basins are in doubt. Löwdin's depend on the projection, and show only trends.", "added_atoms": [{"atoms": "18 O, bonded to 2 Si, with at least one of those over 0.6 Å above it", "height_over_those_Å": -0.26, "Bader_charge_e": -1.68, "Löwdin_charge_e": -0.82, "O–Si": {"length_Å": 1.649, "range_Å": [1.62, 1.7], "ICOHP_eV": -8.76, "ICOBI": 0.76}}, {"atoms": "6 O, bonded to 1 C", "height_over_those_Å": 1.08, "Bader_charge_e": -1.15, "Löwdin_charge_e": -0.2, "O–C": {"length_Å": 1.156, "ICOHP_eV": -24.15, "ICOBI": 2.03}}], "lowest_and_highest_added_atom_over_the_starting_top_Å": [-0.47, 5.45], "mean_distance_to_the_nearest_like_added_atom_Å": {"O": 2.79}, "the_surface's_atoms": [{"atoms": "6 lifted C, bonded to 1 O of the added atoms", "rise_Å": 5.3, "Bader_charge_e": [-2.19, 0.82], "change_of_Löwdin_charge_e": 1.51, "back_bonds_an_atom": {"before": 3.0, "kept": 0.0, "broken": 3.0, "new": {"C": 1.0}}}, {"atoms": "6 lifted Si, bonded to 2 O of the added atoms", "rise_Å": 3.7, "Bader_charge_e": [2.91, 3.2], "change_of_Löwdin_charge_e": 0.48, "back_bonds_an_atom": {"before": 4.0, "kept": 2.0, "broken": 2.0}, "kept_back_bonds": {"to": "C", "length_Å": [1.873, 1.834], "ICOHP_eV": [-7.27, -7.61], "ICOBI": [0.843, 0.764]}}, {"atoms": "6 lifted Si, bonded to 4 O of the added atoms", "rise_Å": 1.94, "Bader_charge_e": [2.91, 3.34], "change_of_Löwdin_charge_e": 0.7, "back_bonds_an_atom": {"before": 4.0, "kept": 0.0, "broken": 4.0}}], "broken_back_bonds_in_the_cell": 36}, "levels_eV": {"about": "The edges are the highest filled and lowest empty levels on the mesh, from the vacuum over the top face. The whole slab's are often states of its untreated back, so the upper half's take only levels with a third or more of their weight above about the starting slab's middle, and can jump by 1 eV or more as a level crosses that share. They are a thin slab's, which may be surface states, and aren't the bulk's ionisation energy or electron affinity.", "edges": {"r²SCAN+rVV10": {"before": {"whole_slab": [-4.09, -1.16], "upper_half": [-4.09, -1.16]}, "after": {"whole_slab": [-5.12, -3.4], "upper_half": [-5.56, -3.4]}}, "HSE06": {"before": {"whole_slab": [-4.46, -0.96], "upper_half": [-4.46, -0.96]}, "after": {"whole_slab": [-5.47, -3.02], "upper_half": [-5.95, -3.02]}}}, "rise_of_the_vacuum_level_over_the_held_atoms'_potential": {"r²SCAN+rVV10": 1.01, "RPBE": 0.95, "rev-vdW-DF2": 0.92, "HSE06": 0.98}}, "other_structures": {"others_that_r²SCAN+rVV10_relaxed_to_within_0.01_to_0.2_eV_a_cell": 2}, "structure": {"about": "Relaxed in r²SCAN+rVV10, in Cartesian Å, and without its 72 deepest atoms.", "cell": [[10.652, 0.0, 0.0], [-5.326, 9.225, 0.0], [0.0, 0.0, 30.0]], "added": ["O 5.74 4.74 18.19", "O 0.44 4.74 18.19", "O 0.69 1.43 18.14", "O 6.05 1.43 18.14", "O -1.35 7.72 17.73", "O 3.96 7.72 17.72", "O -1.51 3.08 14.09", "O 3.81 3.08 14.09", "O -3.56 6.20 14.07", "O 1.76 6.20 14.07", "O -3.57 9.19 14.06", "O 1.76 9.19 14.06", "O 1.12 3.09 13.61", "O 6.44 3.09 13.61", "O 4.46 0.10 13.57", "O 9.79 0.10 13.57", "O -0.86 6.07 13.57", "O 4.47 6.07 13.57", "O -2.44 7.69 12.28", "O 2.89 7.69 12.28", "O 2.77 4.61 12.28", "O -2.56 4.61 12.28", "O 2.76 1.55 12.28", "O 8.09 1.55 12.27"], "others": ["C 5.62 4.68 17.04", "C 0.30 4.68 17.04", "C 0.45 1.49 17.02", "C 5.79 1.49 17.01", "C -0.71 7.71 16.76", "C 4.61 7.71 16.76", "C 0.15 4.62 15.75", "C 5.47 4.62 15.74", "C 5.48 1.54 15.74", "C 0.15 1.54 15.74", "C 0.03 7.70 15.69", "C 5.36 7.70 15.69", "Si -0.03 3.08 14.77", "Si 5.29 3.08 14.77", "Si 0.28 6.15 14.73", "Si 5.61 6.15 14.73", "Si 5.61 0.02 14.73", "Si 0.28 0.02 14.73", "Si 2.62 3.08 12.99", "Si 7.95 3.08 12.99", "Si -2.37 6.15 12.97", "Si 2.96 6.15 12.97", "Si 2.95 0.02 12.97", "Si 8.28 0.02 12.97", "H 4.44 1.54 10.22", "H -0.88 1.54 10.22", "H -0.88 4.61 10.22", "H 4.44 4.61 10.22", "H -0.89 7.69 10.21", "H 4.44 7.69 10.21", "H 1.76 0.00 10.21", "H 1.76 6.15 10.21", "H 7.08 0.00 10.21", "H 7.08 6.15 10.21", "H 1.76 3.07 10.21", "H 7.08 3.07 10.21", "C -0.88 4.61 9.11", "C 4.44 1.54 9.11", "C 4.44 4.61 9.11", "C -0.88 1.54 9.11", "C -0.88 7.69 9.11", "C 4.44 7.69 9.11", "C -3.55 9.22 9.11", "C 1.77 6.15 9.11", "C 1.77 9.22 9.11", "C 7.10 6.15 9.11", "C 7.10 3.07 9.11", "C 1.77 3.07 9.11"]}, "run_times": ["r²SCAN+rVV10 relaxation of the starting surface in our DFT code, with other functionals' single points (120 atoms): 1,054 s on 16 vCPUs (Intel Xeon).", "r²SCAN+rVV10 relaxations of a gas in our DFT code, with other functionals' single points, 7 runs (1 to 3 atoms): 29 to 800 s each on 8 vCPUs (AMD EPYC).", "relaxations with the treatment undone, on the learned potential PET-MAD-S (1.6): 25 s on 16 vCPUs (AMD EPYC).", "r²SCAN+rVV10 relaxations of the surfaces that products leave behind, in our DFT code, with other functionals' single points, 2 runs (119 to 142 atoms): 2,658 to 12,944 s each on 16 vCPUs (Intel Xeon).", "HSE06 single points in our DFT code, from r²SCAN+rVV10's states, 2 runs (120 to 142 atoms): 54 to 146 s each on one H100.", "basin hopping on the learned potentials PET-MAD-XS and PET-MAD-S (1.6), 2 runs (144 atoms): 4,403 to 4,541 s each on 16 vCPUs (AMD EPYC, Intel Xeon).", "random changes to structures, with no calculation: 14 s on 4 vCPUs (Intel Xeon).", "relaxations with a learned potential, and not DFT (144 atoms): 47 s on one shared H100.", "r²SCAN+rVV10 relaxations of a coverage's candidates in our DFT code, with other functionals' single points, 2 runs (144 atoms): 3,288 to 4,414 s each on 16 vCPUs (Intel Xeon, Intel Xeon 6975P-C)."]}